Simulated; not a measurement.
{"formula": "Sc4Ag2ZnIn", "space_group": "R-3m", "property": "electric field gradients and quadrupole couplings", "method": {"name": "r²SCAN", "program": "dft", "known_error": "In our tests on 74 crystals, 83 quadrupole couplings of various elements lay typically 10% from the measured ones, and within 25% four times in five, though small ones can be far off."}, "notes": ["The gradients are for atoms at rest. Vzz is the tensor's principal value of largest size. A coupling is the size of eQVzz/h, for the isotope's tabulated quadrupole moment Q (Stone, IAEA, INDC(NDS)-0833, 2021). A site's number counts its element's sites in the structure's order.", "Spin–orbit coupling is left out, which can move the gradients at and beside In. In our tests it moved some heavy elements' by next to nothing, and Bi's in Bi₂Se₃ by over half."], "caution": "Some of these results are doubtful; see the notes after them.", "structure": {"cell": {"a": 4.857, "c": 23.804}, "sites": [["Sc", "6c", 0, 0, 0.1201], ["Sc", "6c", 0, 0, 0.3706], ["Ag", "6c", 0, 0, 0.2485], ["Zn", "3a", 0, 0, 0], ["In", "3b", 0, 0, 0.5]], "relaxed_in": "r²SCAN", "starting_structure": "a calculated one from the Alexandria database"}, "values": {"sites": {"Sc1": {"Vzz_1e21_V_per_m2": -0.12, "asymmetry": 0.0, "isotope": "45Sc", "quadrupole_coupling_size_MHz": 0.621, "highest_NQR_line_MHz": 0.133}, "Sc2": {"Vzz_1e21_V_per_m2": 0.05, "asymmetry": 0.0, "isotope": "45Sc", "quadrupole_coupling_size_MHz": 0.275, "highest_NQR_line_MHz": 0.059}, "Ag": {"Vzz_1e21_V_per_m2": -0.02}, "Zn": {"Vzz_1e21_V_per_m2": 0.8, "asymmetry": 0.0, "isotope": "67Zn", "quadrupole_coupling_size_MHz": 2.35, "highest_NQR_line_MHz": 0.705}, "In": {"Vzz_1e21_V_per_m2": -0.7, "asymmetry": 0.0, "Vzz_axis": "along c (towards a neighbouring Sc)", "isotope": "115In", "quadrupole_coupling_size_MHz": 13.1, "highest_NQR_line_MHz": 2.18}}}, "ground_state": {"method": "r²SCAN", "program": "dft", "energy_above_hull_meV_per_atom": 17, "magnetic_order": "none"}, "notes_on_the_results": {"notes": ["By Löwdin's projections, In's p orbital along the axis of Vzz holds 1.06 electrons, and the two across it 1.06 each on average. These counts move charge from anions to cations, so they compare only between sites with like neighbours, and to about 0.03 electron. In our tests an imbalance of under 0.2 electron followed the gradient poorly.", "At Sc1, Sc2, Ag and Zn, a coarser mesh of k-points may change the gradient by up to a quarter, or by 0.04 × 10²¹ V/m² where it is small.", "At Ag the asymmetry comes out as 0.00. Only Vzz is given as a value, and it shows only that the gradient is near zero, since in a metal so small a one may be mostly the k-mesh's noise."]}, "run_times": {"this_property": ["r²SCAN single point with electric field gradients, 2 runs (8 atoms): 11 s (1,323 k-points) and 17 s (2,916 k-points) on 16 vCPUs (AMD EPYC).", "r²SCAN single point (8 atoms, 500 k-points): 16 s on 4 vCPUs (AMD EPYC).", "Together these used 8.5 vCPU-minutes."]}}